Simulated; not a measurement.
{"formula": "HfIrCu", "space_group": "Cmcm", "property": "Bader charges", "method": {"name": "r²SCAN, with Bader's analysis of the density", "program": "our DFT code", "known_error": "In our tests on over 100 crystals, our DFT code's and VASP's mean charges of an element differed by 0.01 e in the median, and by about 0.3 e at most, in perchlorates, where our DFT code's match a calculation with all the electrons."}, "notes": ["A Bader charge is not an oxidation state: in a salt it's usually smaller, and in an alloy it also counts how the atoms share the space.", "Our own script averages the atoms' charges, and gives any maximum of the density on a bond between two like atoms of a non-metal or metalloid to those atoms.", "Electrons between the atoms, as in an electride, count as an atom's unless the density has a maximum there.", "The values leave out spin–orbit coupling."], "structure": {"cell": {"a": 4.196, "b": 9.092, "c": 5.051}, "sites": [["Hf", "4c", 0, 0.2877, 0.25], ["Ir", "4c", 0, 0.5996, 0.25], ["Cu", "4a", 0, 0, 0]], "relaxed_in": "r²SCAN", "starting_structure": "a calculated one from the Alexandria database"}, "values": {"mean_charges_e": {"Hf": 1.77, "Ir": -1.7, "Cu": -0.07}, "mean_basin_volumes_Å3": {"Hf": 13.1, "Ir": 22.3, "Cu": 12.8}}, "ground_state": {"method": "r²SCAN", "program": "our DFT code", "energy_above_hull_meV_per_atom": 27, "magnetic_order": "none"}, "run_times": {"this_property": ["Our DFT code, r²SCAN single point with Bader charges (6 atoms, 960 k-points): 33 s on 4 vCPUs (AMD EPYC)."]}}